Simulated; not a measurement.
{"formula": "LuCr4Al8", "space_group": "I4/mmm", "property": "relaxed structure and formation energy", "method": {"name": "r²SCAN", "program": "dft", "known_error": "On magnetic metals in our tests, it missed measured formation enthalpies by 0.08 eV per atom and volumes by 2% on average. Its competing phases and elements may have used one too. Put on one zero, their energies agreed within 0.13 meV per atom in nine of ten, but about one magnetic run in fifty ended in another state."}, "notes": ["A learned potential took the relaxation's first steps, and DFT finished it. No distortion of lower symmetry was looked for, except any that an order of spins or orbitals brings, so the crystal may be unstable against one.", "The hull is built from a list of measured and predicted phases of these elements, in the same method. Most of those were relaxed by a learned potential and then loosely by DFT, which in a few left the potential's cell as it was.", "In our tests the cohesive energies of 22 transition metals missed by 0.4 eV per atom on average, and a compound carries its elements' errors in proportion.", "The states at the Fermi level are averaged over about 0.1 eV.", "A label such as Al1 counts that element's sites, in the structure's order.", "Our list of phases has no other structure of this formula, so none was compared.", "r²SCAN puts the magnetic metals Cr, Fe and Co too low in energy beside many of their compounds, so one that has been made can seem unstable, most of all where that element is among its competing phases. In our tests, the formation energies of CoSb, Co₂P, Zr₂Co, HfCo₂, FeGe, FeSi and Cr₃Si lay about 0.1 to 0.2 eV per atom above measured ones, but those of Pt's alloys with Cr or Fe (CrPt₃, FePt, FePt₃ and Fe₃Pt) lay about as far below.", "r²SCAN can give a metal moments that are too large, or that the real one lacks, and can choose the wrong order."], "values": {"formation_energy_eV_per_atom": -0.286, "energy_above_hull_meV_per_atom": 8, "cohesive_energy_eV_per_atom": 3.9, "band_gap_eV": 0.0, "states_at_fermi_level_per_eV_per_atom": 0.3, "unenhanced_sommerfeld_coefficient_mJ_per_K2_per_mol_of_atoms": 0.71, "density_g_per_cm3": 4.79, "volume_Å3_per_atom": 15.97, "magnetic_order": "antiferromagnetic", "kind_of_order_is_decided_in_this_method": true, "net_moment_μB_per_formula_unit": 0.0, "dimensions_of_bonding": 3, "is_polar": false, "nearest_neighbours_Å": {"Cr–Cr": 2.59, "Cr–Al": 2.6, "Lu–Al": 3.11}, "neighbours": {"Lu": "12 Al (4 at 3.11 and 8 at 3.27 Å) and 8 Cr at 3.42 Å", "Cr": "2 Cr at 2.59 Å, 8 Al (4 at 2.60 and 4 at 2.73 Å) and 2 Lu at 3.42 Å [icosahedron]", "Al1": "4 Cr at 2.73 Å, 9 Al (5 at 2.73 to 2.82 and 4 at 3.23 Å) and 1 Lu at 3.11 Å", "Al2": "4 Cr at 2.60 Å, 6 Al (2 at 2.81, 2 at 2.82 and 2 at 2.84 Å) and 2 Lu at 3.27 Å [distorted icosahedron]"}, "lowest_mixture_of_other_formulas": [{"formula": "CrAl", "space_group": "Pm-3m", "share_of_atoms": 0.462, "formation_energy_eV_per_atom": -0.232, "structure_is_by_analogy": true}, {"formula": "CrAl3", "space_group": "I4/mmm", "share_of_atoms": 0.308, "formation_energy_eV_per_atom": -0.201, "structure_is_from": "the Materials Project"}, {"formula": "LuAl2", "space_group": "Fd-3m", "share_of_atoms": 0.231, "formation_energy_eV_per_atom": -0.543, "structure_is_from": "the Materials Project"}], "energy_above_that_mixture_meV_per_atom": 8}, "structure": {"cell": {"a": 8.958, "c": 5.175}, "sites": [["Lu", "2a", 0, 0, 0], ["Cr", "8f", 0.25, 0.25, 0.25], ["Al", "8i", 0.3475, 0, 0], ["Al", "8j", 0.2759, 0.5, 0]], "relaxed_in": "r²SCAN", "before_relaxation": {"source": "a calculated one from the Materials Project", "space_group": "I4/mmm", "cell": {"a": 8.862, "c": 5.065}, "sites": [["Lu", "2a", 0, 0, 0], ["Cr", "8f", 0.25, 0.25, 0.25], ["Al", "8i", 0.3345, 0, 0], ["Al", "8j", 0.2786, 0.5, 0]]}}, "notes_on_the_results": {"notes": ["The formation energy is relative to hcp Lu (ferromagnetic in r²SCAN, unlike the real metal; the moments lower it by about 25 meV per atom), antiferromagnetic bcc Cr and fcc Al.", "The relaxed crystal is itself among the listed phases, one from the Materials Project, and the Materials Project or the COD lists a sample in its space group."]}, "run_times": {"relaxation_and_ground_state": ["r²SCAN single point, 12 runs (13 atoms): from 9 s (160 k-points, light settings) to 24 s (160 k-points, spin-polarised, light settings) on 4 vCPUs (AMD EPYC), summing to 3.4 min.", "r²SCAN single point, 19 runs (spin-polarised): from 8 s (13 atoms, 160 k-points, light settings) to 34 s (26 atoms, 80 k-points, light settings) on 16 vCPUs, summing to 4.7 min.", "r²SCAN relaxation, 6 runs (spin-polarised): from 11 s (13 atoms, 180 k-points, 5 steps) to 71 s (26 atoms, 120 k-points, 8 steps) on 16 vCPUs (AMD EPYC), summing to 3.0 min.", "r²SCAN single point with band energies (26 atoms, 250 k-points, bands at 77 k-points, spin-polarised): 40 s on 16 vCPUs (AMD EPYC).", "Together these used 2.5 vCPU-hours."]}}